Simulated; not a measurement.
{"formula": "Sc2Rh5P2", "space_group": "P4/mmm", "property": "plasma frequency and Fermi velocity", "method": {"name": "r²SCAN", "program": "The DFT code and BoltzTraP2 26.3.1", "known_error": "In our tests on 28 metals, its plasma frequencies missed the measured ones by 13% in the median and were mostly too high, most of all in the magnets Fe and FeSn, at 1.7 and 2.6 times the measured."}, "notes": ["BoltzTraP2 interpolated the bands from 369 irreducible k-points. The sums over the Fermi surface are at 300 K, without spin–orbit coupling. The plasma frequency is Drude's, unscreened. All electrons are taken to have one mean free path λ, which isn't calculated. Correlations that make electrons heavier are left out."], "structure": {"cell": {"a": 3.992, "c": 8.4}, "sites": [["Sc", "1a", 0, 0, 0], ["Sc", "1b", 0, 0, 0.5], ["Rh", "1c", 0.5, 0.5, 0], ["Rh", "4i", 0, 0.5, 0.2399], ["P", "2h", 0.5, 0.5, 0.3654]], "relaxed_in": "r²SCAN", "starting_structure": "a calculated one from the Alexandria database"}, "values": {"plasma_frequency_eV": 3.49, "rms_fermi_velocity_1e5_m_per_s": 4.19, "resistivity_times_mean_free_path_1e-16_ohm_m2": 18.3, "lowest_plasma_frequency_eV": 3.31, "highest_plasma_frequency_eV": 3.57, "resistivity_times_mean_free_path_along_best_axis_1e-16_ohm_m2": 17.0, "resistivity_times_mean_free_path_along_worst_axis_1e-16_ohm_m2": 21.6}, "ground_state": {"method": "r²SCAN", "program": "dft", "energy_above_hull_meV_per_atom": 17, "magnetic_order": "none"}, "notes_on_the_results": {"notes": ["The plasma frequency is 3.57 eV in the ab plane and 3.31 along c, with a root mean square of 3.49. On their own k-mesh, these sums have 0.40 states per eV and atom at the Fermi level.", "The resistivity times λ is 17.0 × 10⁻¹⁶ Ω m² in the ab plane and 21.6 along c, with a harmonic mean of 18.3."]}, "run_times": {"this_property": ["r²SCAN single point with band energies (9 atoms, 384 k-points, bands at 65 k-points): 15 s on 4 vCPUs (AMD EPYC).", "r²SCAN single point with band energies, 4 runs (9 atoms, 384 k-points): from 9 s (bands at 164 k-points) to 12 s (bands at 320 k-points) on 16 vCPUs (AMD EPYC), summing to 44 s.", "BoltzTraP2, band interpolation and Boltzmann transport, 3 runs (9 atoms, 6 bands): from 4 s (164 irreducible k-points) to 5 s (65 irreducible k-points) on 4 vCPUs (AMD EPYC), summing to 13 s.", "Together these used 14 vCPU-minutes."]}}